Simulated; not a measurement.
{"molecule": "2-C5F8", "what": "The cross section and rate for the ionisation of octafluoro-2-pentyne by electrons, with its polarisability, in the gas", "formula": "C5F8", "smiles": "FC(F)(F)C#CC(F)(F)C(F)(F)F", "about": "Each species is calculated as one molecule in vacuum, in its lowest form found. Molecules are chosen to fill series, and some have never been made.", "series": ["The ions of unsaturated perfluorocarbons, in the gas"], "method": {"structure": "The lowest form found of the neutral, a singlet, from starts that the learned potential OrbMol-v2 proposed. It was relaxed in ωB97X-D3(BJ), in PySCF.", "cross_section": "The binary-encounter-Bethe (BEB) model of Kim and Rudd (Phys. Rev. A 50, 3954), a formula with no fitted constant, on the binding and kinetic energies of Hartree–Fock orbitals from PySCF 2.15.1. Those are in def2-TZVP. The level with the largest share (98%) of the orbital that ωB97X-D3(BJ)'s ion lacks is moved to ωB97M-V's vertical ionisation energy, as is any that lies above that, and the others keep Hartree–Fock's energies, which are often too deep. The rates depend strongly on those levels, so they're rougher than the peak. It's the total over all the ions that a collision gives, but leaves out excitation followed by autoionisation. Orbitals of like energies are listed together.", "on_G₀W₀'s_levels": "The same sum, on ωB97X-D3(BJ)'s orbitals in that basis, with their binding energies from PySCF's G₀W₀ (density-fitted, by analytic continuation), and with no level moved. Each estimates a band of the photoelectron spectrum, without spin–orbit coupling, though beyond about 20 eV a real band often breaks up into satellites. Levels that DFT puts deeper than 40 eV only keep DFT's energies, and are marked so. A level's make-up is Löwdin's, in the free atoms' orbitals.", "dipole_and_polarisability": "ωB97M-V without its VV10 term, in PySCF, with all electrons in x2c-TZVPPall and diffuse functions. The polarisability is the electronic part alone, from the dipole in small static fields."}, "checks_against_measurements": ["On 13 measured peak cross sections of main-group molecules (etchants, CO2 and halides of Si, Ga, Ge and Sn), BEB on Hartree–Fock's levels is off by a mean of 1.54 Å² (20.6%), and it misses the limits that were set beforehand (20% in values, 50% in their differences, and 85% of those with the right sign). Its mean signed error is -9.8%, and its largest is 3.71 Å². Its differences between related molecules are 38% off, and 10 of the 11 that are clearly not zero have the right sign. On those 13, BEB on G₀W₀'s levels is off by 22.7%, and misses the limits too. On 7 more (alcohols, oxides of nitrogen and C2H2), which are too few to judge, the two are off by 12.5% and 20.6%, or 16.1% and 19.5% with a rough value for SiMe4.", "The rates, and the cross sections away from the peak, aren't checked.", "On 240 measured photoelectron bands up to 20 eV, of 50 small closed-shell molecules with no metal (matched in order), G₀W₀ is off by a mean of 0.24 eV (1.6%) and at most 1.0 eV, which passes the limit of 3% that was set beforehand. On 58 measured first bands of closed shells, many with heavy atoms, G₀W₀ is off by a mean of 0.15 eV (1.3%) and at most 0.5 eV, which passes the limit of 3% that was set beforehand. Radicals' aren't checked.", "On 16 measured polarisabilities (of hydrides, halides, three metallocenes and OsO4), ωB97M-V is off by a mean of 0.31 Å³ (3.6%), which passes the limit of 6% that was set beforehand, as do its trends. Its mean signed error is -2.2%, and its largest is 0.93 Å³. Its differences between related molecules are 11% off, and 23 of the 23 that are clearly not zero have the right sign."], "vertical_ionisation_energy_eV": {"ωB97M-V": 12.33, "PBE0-D3(BJ)": 12.18, "r²SCAN-D4": 11.85, "B2GP-PLYP-D3(BJ)": 12.56}, "Hartree–Fock_orbitals_[binding_eV,kinetic_eV,electrons]": [[13.1, 35.2, 4, "moved to the ionisation energy"], [16.2, 77.4, 2], [17.9, 78.7, 2], [18.6, 94.4, 6], [18.8, 82.3, 2], [19.0, 91.0, 8], [20.0, 85.6, 6], [20.3, 85.2, 6], [22.2, 77.4, 2], [22.8, 70.2, 2], [23.5, 74.1, 8], [24.0, 64.2, 2], [24.5, 62.5, 2], [26.4, 75.6, 2], [27.9, 69.1, 2], [29.8, 61.8, 2], [31.4, 54.1, 2], [45.4, 105.1, 10], [46.8, 95.6, 2], [48.0, 90.6, 4], [309.7, 436.0, 6], [314.6, 436.5, 4], [717.6, 1013.4, 16]], "BEB_cross_section_Å²": {"15 eV": 0.41, "20 eV": 1.37, "30 eV": 5.16, "50 eV": 10.2, "70 eV": 12.5, "100 eV": 13.7, "200 eV": 12.9, "500 eV": 8.62, "1000 eV": 5.53}, "its_peak": {"eV": 118, "Å²": 13.9}, "BEB_rate_coefficient_for_Maxwellian_electrons_m³_per_s": {"kT = 2 eV": {"value": 5.3e-17, "with_the_methods'_highest_and_lowest_ionisation_energies": [4.7e-17, 7e-17]}, "kT = 3 eV": {"value": 6.4e-16, "with_the_methods'_highest_and_lowest_ionisation_energies": [5.9e-16, 7.7e-16]}, "kT = 5 eV": {"value": 6.4e-15, "with_the_methods'_highest_and_lowest_ionisation_energies": [6.1e-15, 7e-15]}, "kT = 10 eV": {"value": 5.1e-14, "with_the_methods'_highest_and_lowest_ionisation_energies": [5e-14, 5.3e-14]}}, "on_G₀W₀'s_levels": {"G₀W₀_levels_[binding_eV,kinetic_eV,electrons,make-up]": [[12.7, 41.0, 4, "84% C 2p"], [14.3, 82.0, 2, "69% F 2p, 22% C 2p"], [15.8, 82.7, 2, "76% F 2p"], [16.1, 96.3, 6, "100% F 2p"], [16.6, 89.6, 10, "94% F 2p"], [17.1, 87.6, 2, "98% F 2p"], [17.7, 85.0, 10, "97% F 2p"], [20.1, 79.7, 2, "77% F 2p"], [20.4, 70.4, 2, "62% F 2p, 32% C 2p"], [21.2, 75.3, 8, "70% F 2p"], [21.5, 62.9, 2, "53% F 2p, 40% C 2p"], [22.0, 63.7, 2, "50% F 2p, 37% C 2p"], [23.7, 78.5, 2, "50% F 2p"], [24.7, 70.2, 2, "31% F 2p, 27% C 2p"], [26.2, 63.1, 2, "35% C 2s, 30% C 2p"], [27.2, 55.6, 2, "62% C 2s, 20% C 2p"], [39.0, 105.4, 10, "81% F 2s"], [40.4, 94.3, 2, "71% F 2s"], [40.5, 88.7, 4, "67% F 2s, 22% C 2s", "DFT's"], [283.3, 435.4, 6, "99% C 1s", "DFT's"], [287.8, 435.9, 4, "100% C 1s", "DFT's"], [675.6, 1012.8, 16, "100% F 1s", "DFT's"]], "BEB_cross_section_Å²": {"15 eV": 0.328, "20 eV": 2.07, "30 eV": 6.9, "50 eV": 12.6, "70 eV": 15.1, "100 eV": 16.3, "200 eV": 15.0, "500 eV": 9.94, "1000 eV": 6.34}, "its_peak": {"eV": 113, "Å²": 16.4}, "BEB_rate_coefficient_for_Maxwellian_electrons_m³_per_s": {"kT = 2 eV": 5.5e-17, "kT = 3 eV": 7.8e-16, "kT = 5 eV": 8.3e-15, "kT = 10 eV": 6.6e-14}, "agreement": "Its first level, at 12.65 eV, is 3% above ωB97M-V's vertical ionisation energy. Its peak is 18% above that on Hartree–Fock's levels, and its rate at kT = 3 eV is 21% above theirs."}, "in_ωB97M-V": {"dipole_moment_D": 0.04, "mean_polarisability_Å³": 10.1}, "atoms_in_ωB97X-D3(BJ)_Å": "F 0.000 0.000 0.000; C 0.211 -0.259 1.298; F -0.503 -1.345 1.628; F -0.250 0.778 2.012; C 1.652 -0.477 1.564; C 2.822 -0.647 1.790; C 4.261 -0.851 2.046; F 4.822 0.292 2.505; F 4.442 -1.816 2.977; C 5.033 -1.278 0.761; F 6.326 -1.437 1.039; F 4.541 -2.431 0.297; F 4.900 -0.340 -0.181", "run_times": ["ωB97X-D3(BJ) relaxations of a neutral species, with its vibrations, and its single points in four functionals and with spin–orbit coupling, and its ions at that structure, its Hartree–Fock orbitals and its dipole in small fields, in PySCF (13 atoms): 1,098 s on 8 vCPUs (AMD EPYC).", "ωB97X-D3(BJ) single points of a neutral and its cation, with the neutral's Hartree–Fock orbitals and G0W0 levels, in PySCF (13 atoms): 212 s on 8 vCPUs (AMD EPYC)."]}